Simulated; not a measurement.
{"formula": "Hf4AuC2Sb", "space_group": "P-6m2", "property": "plasma frequency and Fermi velocity", "method": {"name": "r²SCAN", "program": "The DFT code and BoltzTraP2 26.3.1", "known_error": "In our tests on 28 metals, its plasma frequencies missed the measured ones by 13% in the median and were mostly too high, most of all in the magnets Fe and FeSn, at 1.7 and 2.6 times the measured."}, "notes": ["BoltzTraP2 interpolated the bands from 132 irreducible k-points. The sums over the Fermi surface are at 300 K, without spin–orbit coupling. The plasma frequency is Drude's, unscreened. All electrons are taken to have one mean free path λ, which isn't calculated. Correlations that make electrons heavier are left out."], "structure": {"cell": {"a": 3.339, "c": 13.944}, "sites": [["Hf", "2g", 0, 0, 0.3358], ["Hf", "2h", "1/3", "2/3", 0.158], ["Au", "1a", 0, 0, 0], ["C", "2i", "2/3", "1/3", 0.2485], ["Sb", "1d", "1/3", "2/3", 0.5]], "relaxed_in": "r²SCAN", "starting_structure": "a calculated one from the Open Quantum Materials Database"}, "values": {"plasma_frequency_eV": 3.82, "rms_fermi_velocity_1e5_m_per_s": 4.02, "resistivity_times_mean_free_path_1e-16_ohm_m2": 15.3, "lowest_plasma_frequency_eV": 3.3, "highest_plasma_frequency_eV": 4.06, "resistivity_times_mean_free_path_along_best_axis_1e-16_ohm_m2": 14.5, "resistivity_times_mean_free_path_along_worst_axis_1e-16_ohm_m2": 17.2}, "ground_state": {"method": "r²SCAN", "program": "dft", "energy_above_hull_meV_per_atom": 50, "magnetic_order": "none"}, "notes_on_the_results": {"notes": ["The plasma frequency is 4.06 eV in the ab plane and 3.30 along c, with a root mean square of 3.82. On their own k-mesh, these sums have 0.58 states per eV and atom at the Fermi level.", "The resistivity times λ is 14.5 × 10⁻¹⁶ Ω m² in the ab plane and 17.2 along c, with a harmonic mean of 15.3."]}, "run_times": {"this_property": ["r²SCAN single point with band energies, 2 runs (8 atoms, 432 k-points): 28 s (bands at 72 k-points) and 38 s (bands at 132 k-points) on 4 vCPUs (AMD EPYC).", "r²SCAN single point with band energies (8 atoms, 432 k-points, bands at 320 k-points): 22 s on 16 vCPUs (AMD EPYC).", "BoltzTraP2, band interpolation and Boltzmann transport, 2 runs (8 atoms, 5 bands): 7 s (72 irreducible k-points) and 7 s (132 irreducible k-points) on 4 vCPUs (AMD EPYC).", "Together these used 11 vCPU-minutes."]}}